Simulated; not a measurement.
{"formula": "CuSCN", "space_group": "R3m", "property": "elastic stiffness", "method": {"name": "r²SCAN, from the stresses under strains of about 1% with the atoms relaxed, at 0 K", "program": "dft", "known_error": "In our tests of r²SCAN on semiconductors and insulators without moments, the bulk modulus was typically 6% from the measured one (167 crystals), and the shear modulus 4%, mostly too high (57)."}, "notes": ["The constants are the independent ones, in Voigt's notation, with x along a and y in the plane of a and b.", "The first three moduli are a polycrystal's, as Hill's means of Reuss's and Voigt's bounds, and they give the sound speeds and the Debye temperature. The hydrostatic bulk modulus is a single crystal's, in the limit of zero pressure. The minimum conductivity is Cahill's estimate of what vibrations alone would carry in the same solid fully disordered, at high temperature, and isn't the crystal's.", "An elastically stable crystal can still have unstable vibrations.", "The remaining notes are on the crystal's structure and ground state.", "r²SCAN puts Cu's and Ag's filled d levels too high, so such a compound's gap is typically 0.6 to 1.1 eV too narrow, and can close."], "caution": "Some of these results are doubtful; see the notes after them.", "values": {"bulk_modulus_GPa": 52.9, "shear_modulus_GPa": 16.4, "young_modulus_GPa": 44.6, "poisson_ratio": 0.36, "elastically_stable": true, "elastic_constants_GPa": {"C11": 58.1, "C12": 32.7, "C13": 35.6, "C33": 223, "C44": 8.0, "C14": 1.9}, "density_g_per_cm3": 2.98, "hydrostatic_bulk_modulus_GPa": 44.9, "bulk_modulus_bounds_GPa": [44.9, 60.8], "shear_modulus_bounds_GPa": [11.4, 21.4], "universal_anisotropy_index": 4.8, "bulk_over_shear_modulus": 3.22, "young_moduli_along_x_y_z_GPa": [37.4, 37.4, 195], "linear_compressibilities_along_x_y_z_per_TPa": [10.6, 10.6, 1.11], "longitudinal_sound_speed_km_per_s": 5.01, "transverse_sound_speed_km_per_s": 2.35, "mean_sound_speed_km_per_s": 2.64, "debye_temperature_K": 306, "minimum_lattice_thermal_conductivity_W_per_m_K": 0.82}, "measured": ["Measured on CuSCN (phase not stated): density 2.846 g/cm³.", "Measured on CuSCN (phase not stated): density 2843 kg/m³ (298 K).", "Measured on CuSCN (phase not stated): density 2.8 g/cm³."], "structure": {"cell": {"a": 3.788, "c": 16.378}, "sites": [["Cu", "3a", 0, 0, 0], ["C", "3a", 0, 0, 0.1861], ["N", "3a", 0, 0, 0.115], ["S", "3a", 0, 0, 0.2876]], "relaxed_in": "r²SCAN", "starting_structure": "a calculated one from the Materials Project"}, "ground_state": {"method": "r²SCAN", "program": "dft", "energy_above_hull_meV_per_atom": 286, "magnetic_order": "none"}, "notes_on_the_results": {"notes": ["The crystal is so anisotropic that its polycrystal's moduli are only a rough guide."]}, "run_times": {"this_property": ["r²SCAN relaxation in a fixed cell for the elastic constants, 5 runs (4 atoms, 320 k-points): from 13 s (3 steps) to 38 s (5 steps) on 4 vCPUs, summing to 2.0 min."]}}